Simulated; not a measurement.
{"formula": "BaBr2", "space_group": "Pnma", "property": "infrared spectrum", "method": {"name": "r²SCAN+rVV10, from the harmonic vibrations at Γ and the Born charges, with the response to a field in r²SCAN", "program": "dft", "known_error": "In our tests of r²SCAN on 200 measured infrared and Raman lines of 41 crystals, half of the frequencies were within 1.6% and nine in ten within 7%, soft ones worst, but no intensity was compared with a measurement."}, "notes": ["By symmetry, the optical modes are 6Ag + 3B1g + 6B2g + 3B3g, seen in Raman spectra alone; 5B1u + 2B2u + 5B3u, seen in infrared spectra alone; and 3Au, seen in neither.", "Only a few kinds of bond are examined in naming a mode's motion, so it may also stretch others.", "The lines are at their harmonic, transverse frequencies. Stability away from Γ wasn't calculated. Intensities are areas, averaged over directions and for a mole of the formula as it's written. A relative one has the largest as 100, and is null where symmetry forbids the line. Brackets give the direction of the field that is absorbed. Only the main shares of the kinetic energy are given.", "The remaining notes are on the crystal's structure and ground state.", "The gap of a halide in r²SCAN+rVV10 is typically 25 to 35% too narrow, by our tests."], "caution": "Some of these results are doubtful; see the notes after them.", "values": {"infrared_active_lines": 12, "strongest_line_cm-1": 85, "its_intensity_km_per_mol": 57.6, "total_intensity_km_per_mol": 283, "highest_polar_longitudinal_frequency_cm-1": 171, "lines": [{"frequency_cm-1": 33, "symmetry": "Au", "relative_intensity": null, "raman_active": false, "kinetic_energy": "Ba 60%, Br 40%"}, {"frequency_cm-1": 44, "symmetry": "B1u (∥ c)", "relative_intensity": 13, "raman_active": false, "kinetic_energy": "Br 60%, Ba 40%"}, {"frequency_cm-1": 47, "symmetry": "Ag", "relative_intensity": null, "raman_active": true, "kinetic_energy": "Ba 74%, Br 26%"}, {"frequency_cm-1": 51, "symmetry": "B3g", "relative_intensity": null, "raman_active": true, "kinetic_energy": "Ba 75%, Br 25%"}, {"frequency_cm-1": 54, "symmetry": "B1g", "relative_intensity": null, "raman_active": true, "kinetic_energy": "Ba 82%, Br 18%"}, {"frequency_cm-1": 56, "symmetry": "B3u (∥ a)", "relative_intensity": 23, "raman_active": false, "kinetic_energy": "Br 77%, Ba 23%"}, {"frequency_cm-1": 63, "symmetry": "Ag", "relative_intensity": null, "raman_active": true, "kinetic_energy": "Ba 54%, Br 46%"}, {"frequency_cm-1": 76, "symmetry": "B2g", "relative_intensity": null, "raman_active": true, "kinetic_energy": "Br 80%, Ba 20%"}, {"frequency_cm-1": 76, "symmetry": "Ag", "relative_intensity": null, "raman_active": true, "kinetic_energy": "Br 91%"}, {"frequency_cm-1": 76, "symmetry": "B1g", "relative_intensity": null, "raman_active": true, "kinetic_energy": "Br 100%"}, {"frequency_cm-1": 80, "symmetry": "Au", "relative_intensity": null, "raman_active": false, "kinetic_energy": "Br 92%"}, {"frequency_cm-1": 84, "symmetry": "B1u (∥ c)", "relative_intensity": 40, "raman_active": false, "kinetic_energy": "Br 64%, Ba 36%"}, {"frequency_cm-1": 85, "symmetry": "B2u (∥ b)", "relative_intensity": 100, "raman_active": false, "kinetic_energy": "Br 70%, Ba 30%", "motion": "stretches Ba–Br"}, {"frequency_cm-1": 85, "symmetry": "B3g", "relative_intensity": null, "raman_active": true, "kinetic_energy": "Br 93%"}, {"frequency_cm-1": 87, "symmetry": "Ag", "relative_intensity": null, "raman_active": true, "kinetic_energy": "Br 75%, Ba 25%"}, {"frequency_cm-1": 88, "symmetry": "B2g", "relative_intensity": null, "raman_active": true, "kinetic_energy": "Br 63%, Ba 37%"}, {"frequency_cm-1": 89, "symmetry": "B3u (∥ a)", "relative_intensity": 93, "raman_active": false, "kinetic_energy": "Br 55%, Ba 45%", "motion": "stretches Ba–Br"}, {"frequency_cm-1": 92, "symmetry": "B2g", "relative_intensity": null, "raman_active": true, "kinetic_energy": "Br 61%, Ba 39%"}, {"frequency_cm-1": 95, "symmetry": "B1u (∥ c)", "relative_intensity": 29, "raman_active": false, "kinetic_energy": "Br 54%, Ba 46%", "motion": "stretches Ba–Br"}, {"frequency_cm-1": 98, "symmetry": "B3u (∥ a)", "relative_intensity": 8, "raman_active": false, "kinetic_energy": "Br 87%"}, {"frequency_cm-1": 110, "symmetry": "B2g", "relative_intensity": null, "raman_active": true, "kinetic_energy": "Br 90%"}, {"frequency_cm-1": 113, "symmetry": "B1u (∥ c)", "relative_intensity": 0, "raman_active": false, "kinetic_energy": "Br 100%"}, {"frequency_cm-1": 113, "symmetry": "B2g", "relative_intensity": null, "raman_active": true, "kinetic_energy": "Ba 65%, Br 35%"}, {"frequency_cm-1": 114, "symmetry": "Au", "relative_intensity": null, "raman_active": false, "kinetic_energy": "Br 68%, Ba 32%", "motion": "stretches Ba–Br"}, {"frequency_cm-1": 114, "symmetry": "B3u (∥ a)", "relative_intensity": 20, "raman_active": false, "kinetic_energy": "Br 52%, Ba 48%"}, {"frequency_cm-1": 116, "symmetry": "B2u (∥ b)", "relative_intensity": 64, "raman_active": false, "kinetic_energy": "Br 76%, Ba 24%"}, {"frequency_cm-1": 117, "symmetry": "Ag", "relative_intensity": null, "raman_active": true, "kinetic_energy": "Br 94%"}, {"frequency_cm-1": 127, "symmetry": "B3g", "relative_intensity": null, "raman_active": true, "kinetic_energy": "Br 82%, Ba 18%"}, {"frequency_cm-1": 129, "symmetry": "B1g", "relative_intensity": null, "raman_active": true, "kinetic_energy": "Br 82%, Ba 18%", "motion": "stretches Ba–Br"}, {"frequency_cm-1": 136, "symmetry": "Ag", "relative_intensity": null, "raman_active": true, "kinetic_energy": "Br 68%, Ba 32%", "motion": "stretches Ba–Br"}, {"frequency_cm-1": 136, "symmetry": "B2g", "relative_intensity": null, "raman_active": true, "kinetic_energy": "Br 72%, Ba 28%"}, {"frequency_cm-1": 137, "symmetry": "B3u (∥ a)", "relative_intensity": 12, "raman_active": false, "kinetic_energy": "Br 75%, Ba 25%"}, {"frequency_cm-1": 137, "symmetry": "B1u (∥ c)", "relative_intensity": 90, "raman_active": false, "kinetic_energy": "Br 68%, Ba 32%", "motion": "stretches Ba–Br"}]}, "structure": {"cell": {"a": 8.229, "b": 4.934, "c": 9.921}, "sites": [["Ba", "4c", 0.2481, 0.25, 0.1198], ["Br", "4c", 0.0295, 0.25, 0.8294], ["Br", "4c", 0.1436, 0.25, 0.4313]], "relaxed_in": "r²SCAN+rVV10", "starting_structure": "a measured one from the Crystallography Open Database"}, "ground_state": {"method": "r²SCAN+rVV10", "program": "dft", "energy_above_hull_meV_per_atom": 0, "magnetic_order": "none"}, "notes_on_the_results": {"notes": ["The second strongest line, at 89 cm⁻¹, is 93% as strong as the strongest, so a small error could make them change places.", "The Born charges, as means over directions and each element's atoms, are 2.67 for Ba and −1.33 for Br."]}, "run_times": {"this_property": ["r²SCAN+rVV10 finite-difference Γ-point phonons with their ground state (12 atoms, 24 k-points): 21 s on 16 vCPUs (AMD EPYC).", "r²SCAN DFPT permittivity and Born charges with their ground state (12 atoms, 24 k-points, further k-points of its own for the field's response): 10 s on 16 vCPUs (AMD EPYC).", "Together these used 8.3 vCPU-minutes."]}}